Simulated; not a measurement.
{"formula": "CsCuPuCl6", "space_group": "C2", "property": "magnetic ground state among collinear orders", "method": {"name": "r²SCAN+rVV10", "program": "dft", "known_error": "On compounds of Ce, Yb and the actinides in our tests, it told rightly whether a magnet has a net moment or is an antiferromagnet in 29 of 41, and gave moments to 30 of 43 that have no magnetic order."}, "notes": ["The moments are spins alone, and a site's is that within a sphere whose radius is about 0.4 of its atom's shortest bond.", "A label such as Cl5 counts that element's sites, in the structure's order.", "The values with spin–orbit coupling rest on a further run, with no atom moved and the spins started along c. All the others leave it out. A small change in an actinide's spin doesn't show that the coupling matters little.", "The polarisation is averaged over about 0.1 eV.", "r²SCAN binds monovalent Cu in halides too weakly against divalent Cu and the metal, by 0.3 to 0.5 eV for each Cu atom in our tests against measurement. So it makes the real CuCl, CuBr and CuI unstable, and halides with less Cu too stable.", "A partly filled 5f shell has several states in r²SCAN, and a calculation can end in one that is up to 0.1 eV per atom above the lowest, with another gap and another ranking of the magnetic orders. An order of the 5f electrons can distort a crystal far more here than it really does: in our tests it strained a cubic one by 3.5%.", "The moments on plutonium are the spins alone, without the orbital moment, which opposes the spin and is usually as large or larger. The real moments on plutonium, and their order, may be quite different, or they may vanish. With five 5f electrons plutonium's real moment is about 1 μB at most, and with six it is zero, so a larger spin here doesn't mean a larger real moment.", "Without a U, r²SCAN+rVV10 can turn an insulating oxide or halide with moments into a metal.", "r²SCAN+rVV10 can give a metal moments that are too large, or that the real one lacks, and can choose the wrong order."], "caution": "Some of these results are doubtful; see the notes after them.", "structure": {"cell": {"a": 16.392, "b": 11.837, "c": 6.427, "beta": 110.01}, "sites": [["Cs", "2a", 0, 0, 0], ["Cs", "2b", 0, 0.4843, 0.5], ["Cu", "4c", 0.2491, 0.6535, 0.23], ["Pu", "4c", 0.232, 0.8214, 0.7278], ["Cl", "4c", 0.1233, 0.7793, 0.9384], ["Cl", "4c", 0.1328, 0.9905, 0.5285], ["Cl", "4c", 0.1619, 0.6475, 0.4515], ["Cl", "4c", 0.1635, 0.1747, 0.9857], ["Cl", "4c", 0.1649, 0.2977, 0.5186], ["Cl", "4c", 0.1748, 0.4886, 0.0228]], "relaxed_in": "r²SCAN+rVV10", "starting_structure": "a calculated one from the Alexandria database"}, "values": {"magnetic_order": "ferrimagnetic", "kind_of_order_is_decided_in_this_method": false, "net_moment_μB_per_formula_unit": 4.0, "magnetisation_T": 0.16, "site_moments_μB": {"Cu": -0.4, "Pu": 4.33, "Cl5": -0.05, "Cl4": -0.06, "Cl3": -0.05, "Cl6": -0.05}, "spin_polarisation_at_fermi_level_percent": 100, "whole_band_gap_of_the_insulating_spin_eV": 3.04, "with_spin_orbit": {"sizes_of_spin_moments_μB": {"Cu": 0.36, "Pu": 4.11}, "net_spin_moment_μB_per_formula_unit": 3.85}, "without_it_on_the_same_k_points": {"sizes_of_spin_moments_μB": {"Cu": 0.4, "Pu": 4.33}, "net_spin_moment_μB_per_formula_unit": 4.0}, "list_of_orders": [{"order": "spins opposed in 2/3 of the Cu–Pu pairs at 3.81 Å and half of the Cu–Cu pairs at 7.82 Å", "energy_meV_per_magnetic_atom": -39}, {"order": "spins opposed in 2/3 of the Cu–Pu pairs at 3.81 Å and all of the Cu–Cu pairs at 7.82 Å", "energy_meV_per_magnetic_atom": -37}, {"order": "spins opposed in 2/3 of the Cu–Pu pairs at 3.81 Å and none of the Cu–Cu pairs at 7.82 Å", "energy_meV_per_magnetic_atom": -37}, {"order": "parallel spins on Pu with Cu opposed", "energy_meV_per_magnetic_atom": 0}, {"order": "spins opposed in all of the Cu–Pu pairs at 3.81 Å and all of the Cu–Cu pairs at 7.82 Å", "energy_meV_per_magnetic_atom": 0.1}]}, "ground_state": {"method": "r²SCAN+rVV10", "program": "dft", "energy_above_hull_meV_per_atom": 74}, "notes_on_the_results": {"notes": ["By their coarse meshes of k-points, the list's energies can be several meV off.", "The crystal's relaxation began in space group P312 with 9 atoms in the primitive cell, and didn't keep that symmetry.", "The magnetic order is undecided, since the orders that were compared may have ended in different structures or states. The values are for the one that ends lowest.", "This is the lowest state found from six collinear starts. The list's distances and energies, per Pu, are from rougher runs with fewer k-points, on the structure relaxed from parallel spins. The order that ends lowest has all of Cu–Pu at 3.81 Å and none of Cu–Cu at 7.82 Å opposed. With the two compared states relaxed and with the full k-points, this state lies 141 meV per Pu below the state whose large Pu spins are parallel. The order that is lowest in the list ends 5.9 meV per Pu above this one.", "This order ends lower than in the list, after a relaxation that strains the crystal by up to 4.8% and shifts atoms by up to 0.61 Å.", "This order's structure is far from that of the state with which it's compared, and no relaxation from it ended with parallel spins, so their difference needn't be a coupling of the spins.", "This order would keep the crystal's symmetry, but gains by a distortion that changes it, to which another order led.", "The spins lie far apart for so large a coupling. So the final difference probably comes from a distortion or a state that only one of the orders reached.", "The ground state's Fermi level lies about 0.1 eV above a gap of about 0.5 eV, with 2 electrons between them for every 18 atoms, and about 0.1 eV below a gap of about 0.5 eV, with 2 holes between them for every 18 atoms. It is a half-metal, with its gap in the minority spin. r²SCAN puts the filled 5f levels of plutonium too high and the empty ones too low, which can close a gap, and then makes its magnetic order and spin polarisation unreliable."]}}